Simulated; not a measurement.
{"formula": "CaCe2PdPt2Pb3", "space_group": "Amm2", "property": "relaxed structure and formation energy", "method": {"name": "r²SCAN", "program": "dft", "known_error": "On alloys and other crystals with few anions or none in our tests, it missed measured formation enthalpies by 0.05 eV per atom and volumes by 1.5% on average. Its competing phases and elements may have used any of our builds. Put on one zero, their energies agreed within 0.13 meV per atom in nine of ten, but about one magnetic run in fifty ended in another state."}, "notes": ["A learned potential took the relaxation's first steps, and DFT finished it. No distortion of lower symmetry was looked for, except any that an order of spins or orbitals brings, so the crystal may be unstable against one.", "The values with spin–orbit coupling rest on a further run, with no atom moved and the spins started along c. All the others leave it out. In our tests on four compounds of Pb, formation energies lay 0.12 eV per atom below measured enthalpies on average without the coupling, and 0.03 below with it.", "The hull is built from a list of measured and predicted phases of these elements, in the same method. Most of those were relaxed by a learned potential and then loosely by DFT, which in a few left the potential's cell as it was.", "In our tests the cohesive energies of 22 transition metals missed by 0.4 eV per atom on average, and a compound carries its elements' errors in proportion.", "Without spin–orbit coupling, which lowers free atoms of Tl, Pb, Bi and Po, the cohesive energy is too high.", "The states at the Fermi level are averaged over about 0.1 eV.", "A label such as Pb1 counts that element's sites, in the structure's order.", "Our list of phases has no other structure of this formula, so none was compared.", "r²SCAN leaves the 4f electron of trivalent Ce at the Fermi level, which can make an insulator a metal. A partly filled 4f shell has several states in r²SCAN, and a calculation can end in one that is up to 0.1 eV per atom above the lowest.", "r²SCAN can give a metal moments that are too large, or that the real one lacks, and can choose the wrong order.", "The moment on Ce is the spin alone, without the orbital moment, which opposes the spin and is usually larger."], "caution": "Some of these results are doubtful; see the notes after them.", "values": {"formation_energy_eV_per_atom": -0.876, "energy_above_hull_meV_per_atom": 0, "cohesive_energy_eV_per_atom": 4.65, "band_gap_eV": 0.0, "states_at_fermi_level_per_eV_per_atom": 0.69, "unenhanced_sommerfeld_coefficient_mJ_per_K2_per_mol_of_atoms": 1.63, "density_g_per_cm3": 11.07, "volume_Å3_per_atom": 23.97, "magnetic_order": "antiferromagnetic", "kind_of_order_is_decided_in_this_method": false, "net_moment_μB_per_formula_unit": 0.0, "formation_energy_with_spin_orbit_eV_per_atom": -0.855, "band_gap_with_spin_orbit_eV": 0.0, "states_at_fermi_level_with_spin_orbit_per_eV_per_atom": 0.56, "dimensions_of_bonding": 3, "is_polar": true, "nearest_neighbours_Å": {"Pd–Pb": 2.86, "Pt–Pb": 2.93, "Ce–Pt": 3.06, "Ca–Pt": 3.2}, "neighbours": {"Ca": "4 Pt at 3.20 Å, 1 Pd at 3.21 Å and 6 Pb (2 at 3.26 and 4 at 3.41 Å)", "Ce": "4 Pt (2 at 3.06 and 2 at 3.10 Å), 1 Pd at 3.23 Å and 6 Pb (2 at 3.31, 2 at 3.51 and 2 at 3.52 Å)", "Pd": "6 Pb (4 at 2.86 and 2 at 2.87 Å), 1 Ca at 3.21 Å and 2 Ce at 3.23 Å", "Pt": "3 Pb (1 at 2.93, 1 at 2.95 and 1 at 2.97 Å), 4 Ce (2 at 3.06 and 2 at 3.10 Å) and 2 Ca at 3.20 Å", "Pb1": "2 Pd at 2.87 Å, 2 Pt at 2.95 Å, 2 Ca at 3.26 Å, 4 Ce at 3.51 Å and 2 Pb at 3.52 Å", "Pb2": "2 Pd at 2.86 Å, 2 Pt at 2.93 and 2.97 Å, 4 Ce (2 at 3.31 and 2 at 3.52 Å), 2 Pb at 3.39 and 3.52 Å and 2 Ca at 3.41 Å"}, "lowest_mixture_of_other_formulas": [{"formula": "CePtPb", "space_group": "P-62m", "share_of_atoms": 0.667, "formation_energy_eV_per_atom": -0.952, "structure_is_by_analogy": true}, {"formula": "CaPdPb", "space_group": "Pnma", "share_of_atoms": 0.333, "formation_energy_eV_per_atom": -0.697, "structure_is_from": "the Materials Project"}], "energy_above_that_mixture_meV_per_atom": -9}, "structure": {"cell": {"a": 4.082, "b": 13.612, "c": 7.764}, "sites": [["Ca", "2a", 0, 0, 0], ["Ce", "4d", 0, 0.2073, 0.3852], ["Pd", "2a", 0, 0, 0.5871], ["Pt", "4e", 0.5, 0.1725, 0.0987], ["Pb", "2b", 0.5, 0, 0.3277], ["Pb", "4e", 0.5, 0.1244, 0.725]], "relaxed_in": "r²SCAN", "before_relaxation": {"source": "a calculated one from the Open Quantum Materials Database", "space_group": "Amm2", "cell": {"a": 4.097, "b": 13.82, "c": 7.917}, "sites": [["Ca", "2a", 0, 0, 0], ["Ce", "4d", 0, 0.206, 0.3852], ["Pd", "2a", 0, 0, 0.5901], ["Pt", "4e", 0.5, 0.169, 0.0953], ["Pb", "2b", 0.5, 0, 0.3288], ["Pb", "4e", 0.5, 0.1252, 0.7245]]}}, "notes_on_the_results": {"notes": ["The formation energy is relative to fcc Ca, fcc Ce, fcc Pd (ferromagnetic in r²SCAN, unlike the real metal; the moments lower that metal by about 10 meV per Pd atom), fcc Pt and fcc Pb.", "The magnetic order is undecided, since the lowest states are too close to rank with confidence."]}, "run_times": {"relaxation_and_ground_state": ["The learned potential PET-MAD, first guess at the structure, which DFT may not use (9 atoms): 10 s on 4 vCPUs (Intel Xeon).", "r²SCAN single point, 6 runs (9 atoms, spin-polarised): from 2.1 min (54 k-points) to 6.5 min (240 k-points, light settings) on 4 vCPUs (Intel Xeon), summing to 26 min.", "r²SCAN single point, 17 runs (spin-polarised): from 29 s (18 atoms, 75 k-points, light settings) to 63 min (36 atoms, 60 k-points, light settings) on 16 vCPUs, summing to 2.6 h.", "r²SCAN relaxation, 2 runs (spin-polarised): 6.3 min (9 atoms, 180 k-points, 6 steps) and 13 min (18 atoms, 192 k-points, 4 steps) on 16 vCPUs (Intel Xeon).", "r²SCAN relaxation (18 atoms, 210 k-points, spin-polarised, 6 steps): 21 min on 32 vCPUs (Intel Xeon).", "r²SCAN single point (9 atoms, 168 k-points, light settings): 25 s on 4 vCPUs (Intel Xeon).", "r²SCAN single point, with its SCF unconverged (9 atoms, 168 k-points, spin-polarised, light settings): 4.6 min on 16 vCPUs (Intel Xeon).", "r²SCAN single point with band energies, 2 runs (18 atoms, 192 k-points, bands at 185 k-points, spin-polarised): 23 to 26 min each on 16 vCPUs (Intel Xeon).", "r²SCAN single point with density of states (18 atoms, 48 k-points, 384-point k-mesh for the density of states, spin-polarised): 4.6 min on 16 vCPUs (Intel Xeon).", "r²SCAN+SOC single point with density of states (18 atoms, 48 k-points, 384-point k-mesh for the density of states): 3.8 min on 16 vCPUs (Intel Xeon).", "Together these used 77 vCPU-hours."]}}